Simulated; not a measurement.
{"formula": "K2Re3S6", "space_group": "C2/c", "property": "electric field gradients and quadrupole couplings", "method": {"name": "r²SCAN", "program": "dft", "known_error": "In our tests on 74 crystals, 83 quadrupole couplings of various elements lay typically 10% from the measured ones, and within 25% four times in five, though small ones can be far off."}, "notes": ["The gradients are for atoms at rest. Vzz is the tensor's principal value of largest size. A coupling is the size of eQVzz/h, for the isotope's tabulated quadrupole moment Q (Stone, IAEA, INDC(NDS)-0833, 2021). A site's number counts its element's sites in the structure's order. The gradients are calculated with harder PAW data than usual, which can change the gradients at elements other than Re by about a tenth.", "Spin–orbit coupling is left out, which can move the gradients at and beside Re. In our tests it moved some heavy elements' by next to nothing, and Bi's in Bi₂Se₃ by over half.", "The remaining notes are on the crystal's structure and ground state.", "The gap in r²SCAN is typically 20 to 30% too narrow, by our tests."], "caution": "Some of these results are doubtful; see the notes after them.", "structure": {"cell": {"a": 16.571, "b": 9.787, "c": 11.909, "beta": 91.47}, "sites": [["K", "4e", 0, 0.1084, 0.25], ["K", "4e", 0, 0.7141, 0.25], ["K", "8f", 0.116, 0.2578, 0.0189], ["Re", "8f", 0.1565, 0.3474, 0.475], ["Re", "8f", 0.2074, 0.1751, 0.6287], ["Re", "8f", 0.2078, 0.1067, 0.4151], ["S", "8f", 0.0299, 0.4705, 0.4259], ["S", "8f", 0.0836, 0.1385, 0.5182], ["S", "8f", 0.1475, 0.083, 0.8021], ["S", "8f", 0.1637, 0.4046, 0.6705], ["S", "8f", 0.1642, 0.2787, 0.2815], ["S", "8f", 0.2426, 0.4598, 0.9348]], "relaxed_in": "r²SCAN", "starting_structure": "a measured one from the Crystallography Open Database"}, "values": {"sites": {"K1": {"Vzz_1e21_V_per_m2": 3.14, "asymmetry": 0.89, "isotope": "39K", "quadrupole_coupling_size_MHz": 4.58, "highest_NQR_line_MHz": 2.58}, "K2": {"Vzz_1e21_V_per_m2": 1.47, "asymmetry": 0.08, "isotope": "39K", "quadrupole_coupling_size_MHz": 2.14, "highest_NQR_line_MHz": 1.07}, "K3": {"Vzz_1e21_V_per_m2": -1.58, "asymmetry": 0.75, "isotope": "39K", "quadrupole_coupling_size_MHz": 2.31, "highest_NQR_line_MHz": 1.26}, "Re1": {"Vzz_1e21_V_per_m2": 9.49, "asymmetry": 0.83, "Vzz_axis": "towards a neighbouring S", "isotope": "187Re", "quadrupole_coupling_size_MHz": 445, "highest_NQR_line_MHz": 121}, "Re2": {"Vzz_1e21_V_per_m2": -9.91, "asymmetry": 0.81, "Vzz_axis": "towards a neighbouring S", "isotope": "187Re", "quadrupole_coupling_size_MHz": 465, "highest_NQR_line_MHz": 127}, "Re3": {"Vzz_1e21_V_per_m2": -10.4, "asymmetry": 0.55, "Vzz_axis": "towards a neighbouring S", "isotope": "187Re", "quadrupole_coupling_size_MHz": 487, "highest_NQR_line_MHz": 139}, "S1": {"Vzz_1e21_V_per_m2": 24.4, "asymmetry": 0.58, "isotope": "33S", "quadrupole_coupling_size_MHz": 40.9, "highest_NQR_line_MHz": 21.6}, "S2": {"Vzz_1e21_V_per_m2": 2.0, "asymmetry": 0.23, "isotope": "33S", "quadrupole_coupling_size_MHz": 3.36, "highest_NQR_line_MHz": 1.69}, "S3": {"Vzz_1e21_V_per_m2": 11.0, "asymmetry": 0.92, "isotope": "33S", "quadrupole_coupling_size_MHz": 18.4, "highest_NQR_line_MHz": 10.4}, "S4": {"Vzz_1e21_V_per_m2": -0.97, "asymmetry": 0.77, "isotope": "33S", "quadrupole_coupling_size_MHz": 1.63, "highest_NQR_line_MHz": 0.893}, "S5": {"Vzz_1e21_V_per_m2": -1.59, "asymmetry": 0.26, "isotope": "33S", "quadrupole_coupling_size_MHz": 2.67, "highest_NQR_line_MHz": 1.35}, "S6": {"Vzz_1e21_V_per_m2": 1.37, "asymmetry": 0.24, "isotope": "33S", "quadrupole_coupling_size_MHz": 2.3, "highest_NQR_line_MHz": 1.16}}}, "ground_state": {"method": "r²SCAN", "program": "dft", "energy_above_hull_meV_per_atom": 0, "magnetic_order": "none"}, "notes_on_the_results": {"notes": ["By Löwdin's projections, Re1's d orbitals hold 5.83 electrons, and dxy + dx²−y² − (dxz + dyz)/2 − dz² is +0.04, with z along the axis of Vzz; Re2's d orbitals hold 5.80 electrons, and dxy + dx²−y² − (dxz + dyz)/2 − dz² is −0.02, with z along the axis of Vzz; Re3's d orbitals hold 5.81 electrons, and dxy + dx²−y² − (dxz + dyz)/2 − dz² is −0.03, with z along the axis of Vzz. These counts move charge from anions to cations, so they compare only between sites with like neighbours, and to about 0.03 electron. A positive imbalance makes Vzz more positive, but uneven p orbitals, which aren't counted, often outweigh it.", "Where the asymmetry is near 1, Vzz's sign and axis say little."]}, "run_times": {"this_property": ["r²SCAN single point with electric field gradients (44 atoms, 48 k-points, 800 eV cutoff): 2.4 min on 16 vCPUs (Intel Xeon).", "r²SCAN single point (44 atoms, 48 k-points): 38 s on 16 vCPUs (AMD EPYC).", "Together these used 48 vCPU-minutes."]}}